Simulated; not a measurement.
{"formula": "Ba2ScZrSe6", "space_group": "Fm-3m", "property": "plasma frequency and Fermi velocity", "method": {"name": "r²SCAN+rVV10", "program": "The DFT code and BoltzTraP2 26.3.1", "known_error": "In our tests on 28 metals, its plasma frequencies missed the measured ones by 13% in the median and were mostly too high, most of all in the magnets Fe and FeSn, at 1.7 and 2.6 times the measured."}, "notes": ["BoltzTraP2 interpolated the bands from 195 irreducible k-points. The sums over the Fermi surface are at 300 K, without spin–orbit coupling. The plasma frequency is Drude's, unscreened. All electrons are taken to have one mean free path λ, which isn't calculated. Correlations that make electrons heavier are left out."], "structure": {"cell": {"a": 10.437}, "sites": [["Ba", "8c", 0.25, 0.25, 0.25], ["Sc", "4a", 0, 0, 0], ["Zr", "4b", 0.5, 0.5, 0.5], ["Se", "24e", 0.2494, 0, 0]], "relaxed_in": "r²SCAN+rVV10", "starting_structure": "a calculated one from the Alexandria database"}, "values": {"plasma_frequency_eV": 2.29, "rms_fermi_velocity_1e5_m_per_s": 4.0, "resistivity_times_mean_free_path_1e-16_ohm_m2": 37.7}, "ground_state": {"method": "r²SCAN+rVV10", "program": "dft", "energy_above_hull_meV_per_atom": 112, "magnetic_order": "none"}, "notes_on_the_results": {"notes": ["On their own k-mesh, these sums have 0.36 states per eV and atom at the Fermi level."]}, "run_times": {"this_property": ["r²SCAN+rVV10 single point with band energies, 2 runs (10 atoms, 6×6×6 k-mesh): 13 s (bands at 35 k-points) and 14 s (bands at 20 k-points) on 4 vCPUs.", "r²SCAN+rVV10 single point with band energies, 5 runs (10 atoms, 6×6×6 k-mesh): from 8 s (bands at 73 k-points) to 22 s (bands at 320 k-points) on 16 vCPUs (AMD EPYC), summing to 81 s.", "BoltzTraP2, band interpolation and Boltzmann transport, 4 runs (10 atoms, 6 bands): from 3 s (20 irreducible k-points) to 5 s (73 irreducible k-points) on 4 vCPUs, summing to 15 s.", "Together these used 24 vCPU-minutes."]}}